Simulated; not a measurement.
{"formula": "La4RhAu3", "space_group": "Pmm2", "property": "relaxed structure and formation energy", "method": {"name": "r²SCAN", "program": "our DFT code", "known_error": "On alloys and other crystals with few anions or none in our tests, it missed measured formation enthalpies by 0.05 eV per atom and volumes by 1.5% on average. Its competing phases and elements may have used one too. Put on one zero, their energies agreed within 0.13 meV per atom in nine of ten, but about one magnetic run in fifty ended in another state."}, "notes": ["A learned potential took the relaxation's first steps, and DFT finished it. No distortion of lower symmetry was looked for, except any that an order of spins or orbitals brings, so the crystal may be unstable against one.", "The values with spin–orbit coupling rest on a further run, with no atom moved. All the others leave it out. In our tests on six compounds, our DFT code and VASP differed by 0.01 eV per atom on average in the coupling's effect on the formation energy.", "The hull is built from a list of measured and predicted phases of these elements, in the same method. Most of those were relaxed by a learned potential and then loosely by DFT, which in a few left the potential's cell as it was.", "In our tests the cohesive energies of 22 transition metals missed by 0.4 eV per atom on average, and a compound carries its elements' errors in proportion.", "The states at the Fermi level are averaged over about 0.1 eV.", "A label such as La1 counts that element's sites, in the structure's order.", "The formation energy is relative to double hcp La, fcc Rh and fcc Au.", "Our list of phases has no other structure of this formula, so none was compared."], "values": {"formation_energy_eV_per_atom": -0.874, "energy_above_hull_meV_per_atom": 4, "cohesive_energy_eV_per_atom": 4.8, "band_gap_eV": 0.0, "states_at_fermi_level_per_eV_per_atom": 0.7, "unenhanced_sommerfeld_coefficient_mJ_per_K2_per_mol_of_atoms": 1.64, "density_g_per_cm3": 9.68, "volume_Å3_per_atom": 26.8, "magnetic_order": "none", "formation_energy_with_spin_orbit_eV_per_atom": -0.895, "band_gap_with_spin_orbit_eV": 0.0, "states_at_fermi_level_with_spin_orbit_per_eV_per_atom": 0.67, "dimensions_of_bonding": 3, "is_polar": true, "nearest_neighbours_Å": {"La–Rh": 2.64, "Au–Au": 3.06, "La–Au": 3.06, "Rh–Au": 3.13}, "neighbours": {"La1": "1 Rh at 2.64 Å, 6 Au (4 at 3.24 and 2 at 3.39 Å) and 8 La (4 at 3.86, 2 at 4.01 and 2 at 4.05 Å)", "La2": "7 Au (2 at 3.15, 1 at 3.16 and 4 at 3.18 Å) and 8 La (2 at 4.01, 2 at 4.05 and 4 at 4.15 Å)", "La3": "5 Au (4 at 3.17 and 1 at 3.22 Å), 2 Rh at 3.19 Å and 2 La at 3.73 Å", "La4": "3 Au (1 at 3.06 and 2 at 3.15 Å), 4 Rh at 3.16 Å and 6 La (2 at 3.73 and 4 at 3.86 Å)", "Rh": "7 La (1 at 2.64, 4 at 3.16 and 2 at 3.19 Å) and 2 Au at 3.13 Å", "Au1": "2 Rh at 3.13 Å and 7 La (2 at 3.15, 1 at 3.16 and 4 at 3.17 Å)", "Au2": "2 Au at 3.06 Å and 7 La (4 at 3.18, 1 at 3.22 and 2 at 3.39 Å)", "Au3": "7 La (1 at 3.06, 2 at 3.15 and 4 at 3.24 Å) and 2 Au at 3.06 Å"}, "lowest_mixture_of_other_formulas": [{"formula": "LaAu", "space_group": "Cmcm", "share_of_atoms": 0.75, "formation_energy_eV_per_atom": -0.9, "structure_is_from": "the Materials Project"}, {"formula": "LaRh", "space_group": "P6_3/mmc", "share_of_atoms": 0.25, "formation_energy_eV_per_atom": -0.812, "structure_is_from": "Alexandria"}], "energy_above_that_mixture_meV_per_atom": 4}, "structure": {"cell": {"a": 4.055, "b": 4.793, "c": 11.032}, "sites": [["La", "1a", 0, 0, 0], ["La", "1b", 0, 0.5, 0.2916], ["La", "1c", 0.5, 0, 0.5377], ["La", "1d", 0.5, 0.5, 0.7963], ["Rh", "1a", 0, 0, 0.761], ["Au", "1b", 0, 0.5, 0.578], ["Au", "1c", 0.5, 0, 0.2458], ["Au", "1d", 0.5, 0.5, 0.0734]], "relaxed_in": "r²SCAN", "before_relaxation": {"source": "a calculated one from the Alexandria database", "space_group": "Pmm2", "cell": {"a": 4.032, "b": 4.772, "c": 11.241}, "sites": [["La", "1a", 0, 0, 0], ["La", "1b", 0, 0.5, 0.2905], ["La", "1c", 0.5, 0, 0.5343], ["La", "1d", 0.5, 0.5, 0.7917], ["Rh", "1a", 0, 0, 0.7543], ["Au", "1b", 0, 0.5, 0.5717], ["Au", "1c", 0.5, 0, 0.2447], ["Au", "1d", 0.5, 0.5, 0.069]]}}, "notes_on_the_results": {"notes": ["The relaxed crystal is itself among the listed phases, one from Alexandria.", "No lower state came from starting with parallel or opposed spins."]}, "run_times": {"relaxation_and_ground_state": ["The learned potential PET-MAD, first guess at the structure, which DFT may not use (8 atoms): 15 s on 4 vCPUs (AMD EPYC).", "Our DFT code, r²SCAN single point, 10 runs (8 atoms): from 20 s (180 k-points, light settings) to 50 s (168 k-points, spin-polarised, light settings) on 4 vCPUs (AMD EPYC), summing to 5.8 min.", "Our DFT code, r²SCAN single point, 4 runs (16 atoms, spin-polarised, light settings): from 32 s (84 k-points) to 41 s (96 k-points) on 16 vCPUs (AMD EPYC), summing to 2.4 min.", "Our DFT code, r²SCAN relaxation (8 atoms, 192 k-points, 8 steps): 27 s on 16 vCPUs (AMD EPYC).", "Our DFT code, r²SCAN single point with band energies (8 atoms, 210 k-points, bands at 198 k-points): 22 s on 16 vCPUs (AMD EPYC).", "Our DFT code, r²SCAN single point with density of states (8 atoms, 108 k-points, 864-point k-mesh for the density of states): 19 s on 16 vCPUs (AMD EPYC).", "Our DFT code, r²SCAN+SOC single point with density of states (8 atoms, 108 k-points, 864-point k-mesh for the density of states): 73 s on 16 vCPUs (AMD EPYC).", "Together these used 1.7 vCPU-hours."]}}